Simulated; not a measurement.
{"series": "On β-Si₃N₄(0001) with 6.0 F and 6.0 NH per nm², a compound of Al hands one CH₃ to one Si atom, and leaves with one of the surface's halogen atoms", "what_changes": "the ligands that stay", "about": "These values are gathered from the members' own records, and the series may have further members that aren't given here. A pair of members is compared in the methods that have both. The methods disagree on it if two put it in opposite orders, each by more than any stated margin, and it's otherwise too close to tell if one is within that margin. Signs are counted likewise. A percentage is null where the mean size is within the margin. Agreement between methods doesn't show that they're right.", "quantities": [{"quantity": "the barrier from the lowest earlier minimum on the surface to the saddle, in eV", "methods_and_checks": ["A model of a step in thermal atomic layer etching. Materials and reagents are varied systematically, so this pair needn't be a known or workable etch. A star marks what is bound to the surface. Each gas is the one written molecule, though some would condense or form dimers, as those of Al and Ga do strongly. Plane-wave PAW DFT on slabs in the DFT code, with no zero-point terms. A learned potential proposed the structures, r²SCAN+rVV10 converged them, and any other method is a single point on those. This sort missed our check against the temperatures at which chlorosilanes begin to exchange Cl for F on fluoride powders, which tests only an order. Over 14 cases, the path's highest point over the free reagent in r²SCAN+rVV10 put 16 of 22 like pairs (73%) in the measured order, where the mark was 75% and chance gives 50%. No other reagent or sort of surface was tested. Si(CH₃)₄, which doesn't react, lay above SiCl₄ on 5 of the 5 fluorides that have both values, where the mark was 5 of 6. No single step's measured barrier was found. RPBE has no dispersion term, so can put a state that dispersion binds, as it does a large adsorbed molecule, far too high. The methods' agreement is therefore also counted without it. A value “on a cluster” is a hybrid's on the slab, corrected to the named method on a cluster that is cut from it, and so isn't independent of that hybrid's. A search with twice the effort and another seed led DFT to a highest saddle or a product over 0.1 eV lower in 8 of 28 repeated cases (by up to 1.19 eV), and to another sort of outcome in 3. On bare oxides alone, it found a lower one in 4 of 7. "], "members": [{"member": "Al(CH₃)₃", "note": "F* + Al(CH₃)₃ → CH₃* + AlF(CH₃)₂. Al goes to a terminal F of the same Si atom. The Al–F bond is already made at the path's start, and its forming may have a barrier. Its own record lists a doubt.", "r²SCAN+rVV10": 1.46, "CCSD(T) on a cluster": 1.53, "HSE06-D3(BJ)": 1.5, "rev-vdW-DF2": 1.42, "RPBE": 1.81, "ωB97M-V": 1.49}, {"member": "AlCl(CH₃)₂", "note": "F* + AlCl(CH₃)₂ → CH₃* + AlFCl(CH₃). Al goes to a terminal F of the same Si atom. The Al–F bond is already made at the path's start, and its forming may have a barrier. Its own record lists a doubt.", "r²SCAN+rVV10": 1.76, "CCSD(T) on a cluster": 1.86, "HSE06-D3(BJ)": 1.83, "rev-vdW-DF2": 1.73, "RPBE": 2.06, "ωB97M-V": 1.8}], "agreement": {"margin": 0.03, "all methods but CCSD(T) on a cluster and RPBE": {"on_each_member's_sign": {"agree": 2, "disagree": 0}, "on_each_pair's_order": {"agree": 1, "disagree": 0}}, "all methods": {"on_each_member's_sign": {"agree": 2, "disagree": 0}, "on_each_pair's_order": {"agree": 1, "disagree": 0}}, "HSE06-D3(BJ) against r²SCAN+rVV10": {"on_each_member's_sign": {"agree": 2, "disagree": 0}, "on_each_pair's_order": {"agree": 1, "disagree": 0}, "mean_difference": 0.055, "mean_absolute_difference_as_percent_of_the_mean_size": 3.4, "mean_absolute_difference_in_changes_between_members_as_percent_of_their_mean_size": 10.0}, "rev-vdW-DF2 against r²SCAN+rVV10": {"on_each_member's_sign": {"agree": 2, "disagree": 0}, "on_each_pair's_order": {"agree": 1, "disagree": 0}, "mean_difference": -0.035, "mean_absolute_difference_as_percent_of_the_mean_size": 2.2, "mean_absolute_difference_in_changes_between_members_as_percent_of_their_mean_size": 3.3}, "ωB97M-V against r²SCAN+rVV10": {"on_each_member's_sign": {"agree": 2, "disagree": 0}, "on_each_pair's_order": {"agree": 1, "disagree": 0}, "mean_difference": 0.035, "mean_absolute_difference_as_percent_of_the_mean_size": 2.2, "mean_absolute_difference_in_changes_between_members_as_percent_of_their_mean_size": 3.3}, "CCSD(T) on a cluster against r²SCAN+rVV10": {"on_each_member's_sign": {"agree": 2, "disagree": 0}, "on_each_pair's_order": {"agree": 1, "disagree": 0}, "mean_difference": 0.085, "mean_absolute_difference_as_percent_of_the_mean_size": 5.3, "mean_absolute_difference_in_changes_between_members_as_percent_of_their_mean_size": 10.0}, "RPBE against r²SCAN+rVV10": {"on_each_member's_sign": {"agree": 2, "disagree": 0}, "on_each_pair's_order": {"agree": 1, "disagree": 0}, "mean_difference": 0.325, "mean_absolute_difference_as_percent_of_the_mean_size": 20.2, "mean_absolute_difference_in_changes_between_members_as_percent_of_their_mean_size": 16.7}}}, {"quantity": "the largest rise on the whole way from the reactants to the products, any desorption included, in eV", "methods_and_checks": ["A model of a step in thermal atomic layer etching. Materials and reagents are varied systematically, so this pair needn't be a known or workable etch. A star marks what is bound to the surface. Each gas is the one written molecule, though some would condense or form dimers, as those of Al and Ga do strongly. Plane-wave PAW DFT on slabs in the DFT code, with no zero-point terms. A learned potential proposed the structures, r²SCAN+rVV10 converged them, and any other method is a single point on those. This sort missed our check against the temperatures at which chlorosilanes begin to exchange Cl for F on fluoride powders, which tests only an order. Over 14 cases, the path's highest point over the free reagent in r²SCAN+rVV10 put 16 of 22 like pairs (73%) in the measured order, where the mark was 75% and chance gives 50%. No other reagent or sort of surface was tested. Si(CH₃)₄, which doesn't react, lay above SiCl₄ on 5 of the 5 fluorides that have both values, where the mark was 5 of 6. No single step's measured barrier was found. RPBE has no dispersion term, so can put a state that dispersion binds, as it does a large adsorbed molecule, far too high. The methods' agreement is therefore also counted without it. A value “on a cluster” is a hybrid's on the slab, corrected to the named method on a cluster that is cut from it, and so isn't independent of that hybrid's. A search with twice the effort and another seed led DFT to a highest saddle or a product over 0.1 eV lower in 8 of 28 repeated cases (by up to 1.19 eV), and to another sort of outcome in 3. On bare oxides alone, it found a lower one in 4 of 7. "], "members": [{"member": "Al(CH₃)₃", "note": "F* + Al(CH₃)₃ → CH₃* + AlF(CH₃)₂. Al goes to a terminal F of the same Si atom. The Al–F bond is already made at the path's start, and its forming may have a barrier. Its own record lists a doubt.", "r²SCAN+rVV10": 1.46, "CCSD(T) on a cluster": 1.53, "HSE06-D3(BJ)": 1.5, "rev-vdW-DF2": 1.42, "RPBE": 1.99, "ωB97M-V": 1.49}, {"member": "AlCl(CH₃)₂", "note": "F* + AlCl(CH₃)₂ → CH₃* + AlFCl(CH₃). Al goes to a terminal F of the same Si atom. The Al–F bond is already made at the path's start, and its forming may have a barrier. Its own record lists a doubt.", "r²SCAN+rVV10": 1.76, "CCSD(T) on a cluster": 1.86, "HSE06-D3(BJ)": 1.83, "rev-vdW-DF2": 1.73, "RPBE": 2.12, "ωB97M-V": 1.8}], "agreement": {"margin": 0.03, "all methods but CCSD(T) on a cluster and RPBE": {"on_each_member's_sign": {"agree": 2, "disagree": 0}, "on_each_pair's_order": {"agree": 1, "disagree": 0}}, "all methods": {"on_each_member's_sign": {"agree": 2, "disagree": 0}, "on_each_pair's_order": {"agree": 1, "disagree": 0}}, "HSE06-D3(BJ) against r²SCAN+rVV10": {"on_each_member's_sign": {"agree": 2, "disagree": 0}, "on_each_pair's_order": {"agree": 1, "disagree": 0}, "mean_difference": 0.055, "mean_absolute_difference_as_percent_of_the_mean_size": 3.4, "mean_absolute_difference_in_changes_between_members_as_percent_of_their_mean_size": 10.0}, "rev-vdW-DF2 against r²SCAN+rVV10": {"on_each_member's_sign": {"agree": 2, "disagree": 0}, "on_each_pair's_order": {"agree": 1, "disagree": 0}, "mean_difference": -0.035, "mean_absolute_difference_as_percent_of_the_mean_size": 2.2, "mean_absolute_difference_in_changes_between_members_as_percent_of_their_mean_size": 3.3}, "ωB97M-V against r²SCAN+rVV10": {"on_each_member's_sign": {"agree": 2, "disagree": 0}, "on_each_pair's_order": {"agree": 1, "disagree": 0}, "mean_difference": 0.035, "mean_absolute_difference_as_percent_of_the_mean_size": 2.2, "mean_absolute_difference_in_changes_between_members_as_percent_of_their_mean_size": 3.3}, "CCSD(T) on a cluster against r²SCAN+rVV10": {"on_each_member's_sign": {"agree": 2, "disagree": 0}, "on_each_pair's_order": {"agree": 1, "disagree": 0}, "mean_difference": 0.085, "mean_absolute_difference_as_percent_of_the_mean_size": 5.3, "mean_absolute_difference_in_changes_between_members_as_percent_of_their_mean_size": 10.0}, "RPBE against r²SCAN+rVV10": {"on_each_member's_sign": {"agree": 2, "disagree": 0}, "on_each_pair's_order": {"agree": 1, "disagree": 0}, "mean_difference": 0.445, "mean_absolute_difference_as_percent_of_the_mean_size": 27.6, "mean_absolute_difference_in_changes_between_members_as_percent_of_their_mean_size": 56.7}}}, {"quantity": "the saddle's energy from the gas, in eV", "methods_and_checks": ["A model of a step in thermal atomic layer etching. Materials and reagents are varied systematically, so this pair needn't be a known or workable etch. A star marks what is bound to the surface. Each gas is the one written molecule, though some would condense or form dimers, as those of Al and Ga do strongly. Plane-wave PAW DFT on slabs in the DFT code, with no zero-point terms. A learned potential proposed the structures, r²SCAN+rVV10 converged them, and any other method is a single point on those. This sort missed our check against the temperatures at which chlorosilanes begin to exchange Cl for F on fluoride powders, which tests only an order. Over 14 cases, the path's highest point over the free reagent in r²SCAN+rVV10 put 16 of 22 like pairs (73%) in the measured order, where the mark was 75% and chance gives 50%. No other reagent or sort of surface was tested. Si(CH₃)₄, which doesn't react, lay above SiCl₄ on 5 of the 5 fluorides that have both values, where the mark was 5 of 6. No single step's measured barrier was found. RPBE has no dispersion term, so can put a state that dispersion binds, as it does a large adsorbed molecule, far too high. The methods' agreement is therefore also counted without it. A value “on a cluster” is a hybrid's on the slab, corrected to the named method on a cluster that is cut from it, and so isn't independent of that hybrid's. A search with twice the effort and another seed led DFT to a highest saddle or a product over 0.1 eV lower in 8 of 28 repeated cases (by up to 1.19 eV), and to another sort of outcome in 3. On bare oxides alone, it found a lower one in 4 of 7. "], "members": [{"member": "Al(CH₃)₃", "note": "F* + Al(CH₃)₃ → CH₃* + AlF(CH₃)₂. Al goes to a terminal F of the same Si atom. The Al–F bond is already made at the path's start, and its forming may have a barrier. Its own record lists a doubt.", "r²SCAN+rVV10": 0.74, "CCSD(T) on a cluster": 0.79, "HSE06-D3(BJ)": 0.74, "rev-vdW-DF2": 0.84, "RPBE": 1.99, "ωB97M-V": 0.75}, {"member": "AlCl(CH₃)₂", "note": "F* + AlCl(CH₃)₂ → CH₃* + AlFCl(CH₃). Al goes to a terminal F of the same Si atom. The Al–F bond is already made at the path's start, and its forming may have a barrier. Its own record lists a doubt.", "r²SCAN+rVV10": 0.86, "CCSD(T) on a cluster": 0.95, "HSE06-D3(BJ)": 0.86, "rev-vdW-DF2": 0.98, "RPBE": 2.12, "ωB97M-V": 0.89}], "agreement": {"margin": 0.03, "all methods but CCSD(T) on a cluster and RPBE": {"on_each_member's_sign": {"agree": 2, "disagree": 0}, "on_each_pair's_order": {"agree": 1, "disagree": 0}}, "all methods": {"on_each_member's_sign": {"agree": 2, "disagree": 0}, "on_each_pair's_order": {"agree": 1, "disagree": 0}}, "HSE06-D3(BJ) against r²SCAN+rVV10": {"on_each_member's_sign": {"agree": 2, "disagree": 0}, "on_each_pair's_order": {"agree": 1, "disagree": 0}, "mean_difference": 0.0, "mean_absolute_difference_as_percent_of_the_mean_size": 0.0, "mean_absolute_difference_in_changes_between_members_as_percent_of_their_mean_size": 0.0}, "rev-vdW-DF2 against r²SCAN+rVV10": {"on_each_member's_sign": {"agree": 2, "disagree": 0}, "on_each_pair's_order": {"agree": 1, "disagree": 0}, "mean_difference": 0.11, "mean_absolute_difference_as_percent_of_the_mean_size": 13.7, "mean_absolute_difference_in_changes_between_members_as_percent_of_their_mean_size": 16.7}, "ωB97M-V against r²SCAN+rVV10": {"on_each_member's_sign": {"agree": 2, "disagree": 0}, "on_each_pair's_order": {"agree": 1, "disagree": 0}, "mean_difference": 0.02, "mean_absolute_difference_as_percent_of_the_mean_size": 2.5, "mean_absolute_difference_in_changes_between_members_as_percent_of_their_mean_size": 16.7}, "CCSD(T) on a cluster against r²SCAN+rVV10": {"on_each_member's_sign": {"agree": 2, "disagree": 0}, "on_each_pair's_order": {"agree": 1, "disagree": 0}, "mean_difference": 0.07, "mean_absolute_difference_as_percent_of_the_mean_size": 8.8, "mean_absolute_difference_in_changes_between_members_as_percent_of_their_mean_size": 33.3}, "RPBE against r²SCAN+rVV10": {"on_each_member's_sign": {"agree": 2, "disagree": 0}, "on_each_pair's_order": {"agree": 1, "disagree": 0}, "mean_difference": 1.26, "mean_absolute_difference_as_percent_of_the_mean_size": 156.9, "mean_absolute_difference_in_changes_between_members_as_percent_of_their_mean_size": 8.3}}}, {"quantity": "the adsorption energy, in eV", "methods_and_checks": ["A model of a step in thermal atomic layer etching. Materials and reagents are varied systematically, so this pair needn't be a known or workable etch. A star marks what is bound to the surface. Each gas is the one written molecule, though some would condense or form dimers, as those of Al and Ga do strongly. Plane-wave PAW DFT on slabs in the DFT code, with no zero-point terms. A learned potential proposed the structures, r²SCAN+rVV10 converged them, and any other method is a single point on those. This sort missed our check against the temperatures at which chlorosilanes begin to exchange Cl for F on fluoride powders, which tests only an order. Over 14 cases, the path's highest point over the free reagent in r²SCAN+rVV10 put 16 of 22 like pairs (73%) in the measured order, where the mark was 75% and chance gives 50%. No other reagent or sort of surface was tested. Si(CH₃)₄, which doesn't react, lay above SiCl₄ on 5 of the 5 fluorides that have both values, where the mark was 5 of 6. No single step's measured barrier was found. RPBE has no dispersion term, so can put a state that dispersion binds, as it does a large adsorbed molecule, far too high. The methods' agreement is therefore also counted without it. A value “on a cluster” is a hybrid's on the slab, corrected to the named method on a cluster that is cut from it, and so isn't independent of that hybrid's. A search with twice the effort and another seed led DFT to a highest saddle or a product over 0.1 eV lower in 8 of 28 repeated cases (by up to 1.19 eV), and to another sort of outcome in 3. On bare oxides alone, it found a lower one in 4 of 7. "], "members": [{"member": "Al(CH₃)₃", "note": "F* + Al(CH₃)₃ → CH₃* + AlF(CH₃)₂. The gas is bound as an adduct, by its Al to the surface's F. Its own record lists a doubt.", "r²SCAN+rVV10": -0.73, "CCSD(T) on a cluster": -0.74, "HSE06-D3(BJ)": -0.76, "rev-vdW-DF2": -0.59, "RPBE": 0.17, "ωB97M-V": -0.74}, {"member": "AlCl(CH₃)₂", "note": "F* + AlCl(CH₃)₂ → CH₃* + AlFCl(CH₃). The gas is bound as an adduct, by its Al to the surface's F. Its own record lists a doubt.", "r²SCAN+rVV10": -0.9, "CCSD(T) on a cluster": -0.91, "HSE06-D3(BJ)": -0.97, "rev-vdW-DF2": -0.75, "RPBE": 0.07, "ωB97M-V": -0.92}], "agreement": {"margin": 0.03, "all methods but CCSD(T) on a cluster and RPBE": {"on_each_member's_sign": {"agree": 2, "disagree": 0}, "on_each_pair's_order": {"agree": 1, "disagree": 0}}, "all methods": {"on_each_member's_sign": {"agree": 0, "disagree": 2}, "on_each_pair's_order": {"agree": 1, "disagree": 0}}, "HSE06-D3(BJ) against r²SCAN+rVV10": {"on_each_member's_sign": {"agree": 2, "disagree": 0}, "on_each_pair's_order": {"agree": 1, "disagree": 0}, "mean_difference": -0.05, "mean_absolute_difference_as_percent_of_the_mean_size": 6.1, "mean_absolute_difference_in_changes_between_members_as_percent_of_their_mean_size": 23.5}, "rev-vdW-DF2 against r²SCAN+rVV10": {"on_each_member's_sign": {"agree": 2, "disagree": 0}, "on_each_pair's_order": {"agree": 1, "disagree": 0}, "mean_difference": 0.145, "mean_absolute_difference_as_percent_of_the_mean_size": 17.8, "mean_absolute_difference_in_changes_between_members_as_percent_of_their_mean_size": 5.9}, "ωB97M-V against r²SCAN+rVV10": {"on_each_member's_sign": {"agree": 2, "disagree": 0}, "on_each_pair's_order": {"agree": 1, "disagree": 0}, "mean_difference": -0.015, "mean_absolute_difference_as_percent_of_the_mean_size": 1.8, "mean_absolute_difference_in_changes_between_members_as_percent_of_their_mean_size": 5.9}, "CCSD(T) on a cluster against r²SCAN+rVV10": {"on_each_member's_sign": {"agree": 2, "disagree": 0}, "on_each_pair's_order": {"agree": 1, "disagree": 0}, "mean_difference": -0.01, "mean_absolute_difference_as_percent_of_the_mean_size": 1.2, "mean_absolute_difference_in_changes_between_members_as_percent_of_their_mean_size": 0.0}, "RPBE against r²SCAN+rVV10": {"on_each_member's_sign": {"agree": 0, "disagree": 2}, "on_each_pair's_order": {"agree": 1, "disagree": 0}, "mean_difference": 0.935, "mean_absolute_difference_as_percent_of_the_mean_size": 114.7, "mean_absolute_difference_in_changes_between_members_as_percent_of_their_mean_size": 41.2}}}, {"quantity": "the reaction energy, in eV", "methods_and_checks": ["A model of a step in thermal atomic layer etching. Materials and reagents are varied systematically, so this pair needn't be a known or workable etch. A star marks what is bound to the surface. Each gas is the one written molecule, though some would condense or form dimers, as those of Al and Ga do strongly. Plane-wave PAW DFT on slabs in the DFT code, with no zero-point terms. A learned potential proposed the structures, r²SCAN+rVV10 converged them, and any other method is a single point on those. This sort missed our check against the temperatures at which chlorosilanes begin to exchange Cl for F on fluoride powders, which tests only an order. Over 14 cases, the path's highest point over the free reagent in r²SCAN+rVV10 put 16 of 22 like pairs (73%) in the measured order, where the mark was 75% and chance gives 50%. No other reagent or sort of surface was tested. Si(CH₃)₄, which doesn't react, lay above SiCl₄ on 5 of the 5 fluorides that have both values, where the mark was 5 of 6. No single step's measured barrier was found. RPBE has no dispersion term, so can put a state that dispersion binds, as it does a large adsorbed molecule, far too high. The methods' agreement is therefore also counted without it. A value “on a cluster” is a hybrid's on the slab, corrected to the named method on a cluster that is cut from it, and so isn't independent of that hybrid's. A search with twice the effort and another seed led DFT to a highest saddle or a product over 0.1 eV lower in 8 of 28 repeated cases (by up to 1.19 eV), and to another sort of outcome in 3. On bare oxides alone, it found a lower one in 4 of 7. "], "members": [{"member": "Al(CH₃)₃", "note": "F* + Al(CH₃)₃ → CH₃* + AlF(CH₃)₂. Its own record lists a doubt.", "r²SCAN+rVV10": -0.38, "CCSD(T) on a cluster": -0.44, "HSE06-D3(BJ)": -0.46, "rev-vdW-DF2": -0.46, "RPBE": -0.29, "ωB97M-V": -0.43}, {"member": "AlCl(CH₃)₂", "note": "F* + AlCl(CH₃)₂ → CH₃* + AlFCl(CH₃). Its own record lists a doubt.", "r²SCAN+rVV10": -0.22, "CCSD(T) on a cluster": -0.29, "HSE06-D3(BJ)": -0.29, "rev-vdW-DF2": -0.29, "RPBE": -0.12, "ωB97M-V": -0.27}], "agreement": {"margin": 0.03, "all methods but CCSD(T) on a cluster and RPBE": {"on_each_member's_sign": {"agree": 2, "disagree": 0}, "on_each_pair's_order": {"agree": 1, "disagree": 0}}, "all methods": {"on_each_member's_sign": {"agree": 2, "disagree": 0}, "on_each_pair's_order": {"agree": 1, "disagree": 0}}, "HSE06-D3(BJ) against r²SCAN+rVV10": {"on_each_member's_sign": {"agree": 2, "disagree": 0}, "on_each_pair's_order": {"agree": 1, "disagree": 0}, "mean_difference": -0.075, "mean_absolute_difference_as_percent_of_the_mean_size": 25.0, "mean_absolute_difference_in_changes_between_members_as_percent_of_their_mean_size": 6.3}, "rev-vdW-DF2 against r²SCAN+rVV10": {"on_each_member's_sign": {"agree": 2, "disagree": 0}, "on_each_pair's_order": {"agree": 1, "disagree": 0}, "mean_difference": -0.075, "mean_absolute_difference_as_percent_of_the_mean_size": 25.0, "mean_absolute_difference_in_changes_between_members_as_percent_of_their_mean_size": 6.3}, "ωB97M-V against r²SCAN+rVV10": {"on_each_member's_sign": {"agree": 2, "disagree": 0}, "on_each_pair's_order": {"agree": 1, "disagree": 0}, "mean_difference": -0.05, "mean_absolute_difference_as_percent_of_the_mean_size": 16.7, "mean_absolute_difference_in_changes_between_members_as_percent_of_their_mean_size": 0.0}, "CCSD(T) on a cluster against r²SCAN+rVV10": {"on_each_member's_sign": {"agree": 2, "disagree": 0}, "on_each_pair's_order": {"agree": 1, "disagree": 0}, "mean_difference": -0.065, "mean_absolute_difference_as_percent_of_the_mean_size": 21.7, "mean_absolute_difference_in_changes_between_members_as_percent_of_their_mean_size": 6.2}, "RPBE against r²SCAN+rVV10": {"on_each_member's_sign": {"agree": 2, "disagree": 0}, "on_each_pair's_order": {"agree": 1, "disagree": 0}, "mean_difference": 0.095, "mean_absolute_difference_as_percent_of_the_mean_size": 31.7, "mean_absolute_difference_in_changes_between_members_as_percent_of_their_mean_size": 6.2}}}]}